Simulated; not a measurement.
{"formula": "CrI2", "space_group": "C2/m", "property": "magnetic ground state among collinear orders", "method": {"name": "r²SCAN+U+rVV10 (U = 1 eV on Cr)", "program": "dft", "known_error": "On oxides and halides with a U in our tests, it told rightly whether a magnet has a net moment or is an antiferromagnet in 158 of 184, missed measured ordered moments by 0.3 μB on average, and gave an order to 10 of 11 that really have none. Its competing phases and elements may have used one too. Put on one zero, their energies agreed within 0.13 meV per atom in nine of ten, but about one magnetic run in fifty ended in another state."}, "notes": ["The moments are spins alone, and a site's is that within a sphere whose radius is about 0.4 of its atom's shortest bond.", "The values with spin–orbit coupling rest on a further run, with no atom moved and the spins started along c. All the others leave it out.", "In our tests on five chlorides and bromides, the gap in r²SCAN with a U was up to 1.5 eV too narrow."], "caution": "Some of these results are doubtful; see the notes after them.", "values": {"magnetic_order": "antiferromagnetic", "kind_of_order_is_decided_in_this_method": true, "net_moment_μB_per_formula_unit": 0.0, "site_moments_μB": {"Cr": [3.73, -3.73], "I": [0.08, -0.08]}, "with_spin_orbit": {"sizes_of_spin_moments_μB": {"Cr": 3.74}}, "without_it_on_the_same_k_points": {"sizes_of_spin_moments_μB": {"Cr": 3.73}}, "list_of_orders": [{"order": "the ground state's order (spins opposed in none of the Cr–Cr pairs at 3.95 Å, all at 4.26 Å, none at 7.09 Å and all at 7.48 Å)", "energy_meV_per_magnetic_atom": -5.4}, {"order": "spins opposed in none of the Cr–Cr pairs at 3.95 Å, all at 4.26 Å, half at 7.09 Å and half at 7.48 Å", "energy_meV_per_magnetic_atom": -5.3}, {"order": "spins opposed in none of the Cr–Cr pairs at 3.95 Å, all at 4.26 Å, all at 7.09 Å and none at 7.48 Å", "energy_meV_per_magnetic_atom": -5.3}, {"order": "parallel spins", "energy_meV_per_magnetic_atom": 0}, {"order": "spins opposed in all of the Cr–Cr pairs at 3.95 Å, half at 4.26 Å, half at 7.09 Å and all at 7.48 Å", "energy_meV_per_magnetic_atom": 1.7}]}, "structure": {"cell": {"a": 7.546, "b": 3.946, "c": 7.519, "beta": 115.26}, "sites": [["Cr", "2a", 0, 0, 0], ["I", "4i", 0.2662, 0, 0.7567]], "relaxed_in": "r²SCAN+U+rVV10 (U = 1 eV on Cr)", "starting_structure": "a calculated one from the Materials Project"}, "ground_state": {"method": "r²SCAN+U+rVV10", "program": "dft", "energy_above_hull_meV_per_atom": 0}, "notes_on_the_results": {"notes": ["By their coarse meshes of k-points, the list's energies can be several meV off.", "The lowest calculated mixture of competing phases rests on the fitted energy of Cr, with which that metal's compounds are usually off by 0.1 eV for each of its atoms, and seldom by over 0.3. Alloys and other metal-rich compounds of Cr are left out in r²SCAN+U+rVV10, and one of them might lower the mixture.", "Spins are parallel out to 3.95 Å, and opposed in all of the Cr–Cr pairs at 4.26 Å.", "This is the lowest state found from 11 collinear starts. The list's distances and energies, per Cr, are from rougher runs with fewer k-points, on the structure relaxed from parallel spins. With the two compared states relaxed and with the full k-points, this state lies 5.8 meV per Cr below parallel spins. The list leaves out further states, from +1.9 up.", "The electrons with a U may settle in several states, and this is the lowest that a search found in this cell."]}}